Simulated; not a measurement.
{"formula": "CaBi3Se6", "space_group": "P2_1/m", "property": "relaxed structure and formation energy", "method": {"name": "r²SCAN+rVV10", "program": "dft"}, "notes": ["A learned potential took the relaxation's first steps, and DFT finished it. No distortion of lower symmetry was looked for, except any that an order of spins or orbitals brings, so the crystal may be unstable against one.", "The values with spin–orbit coupling rest on a further run, with no atom moved. All the others leave it out. In our tests on four compounds of Pb, formation energies lay 0.12 eV per atom below measured enthalpies on average without the coupling, and 0.03 below with it.", "The hull is built from a list of measured and predicted phases of these elements, in the same method. Most of those were relaxed by a learned potential and then loosely by DFT, which in a few left the potential's cell as it was.", "Without spin–orbit coupling, which lowers free atoms of Tl, Pb, Bi and Po, the cohesive energy is too high.", "The states at the Fermi level are averaged over about 0.1 eV.", "A label such as Bi1 counts that element's sites, in the structure's order.", "The formation energy is relative to fcc Ca, rhombohedral Bi and trigonal Se.", "Our list of phases has no other structure of this formula, so none was compared."], "structure": {"cell": {"a": 12.225, "b": 4.066, "c": 12.205, "beta": 110.74}, "sites": [["Ca", "2e", 0.2053, 0.25, 0.0428], ["Bi", "2e", 0.3387, 0.25, 0.4432], ["Bi", "2e", 0.6025, 0.25, 0.1543], ["Bi", "2e", 0.9644, 0.25, 0.7169], ["Se", "2e", 0.1136, 0.25, 0.4637], ["Se", "2e", 0.2306, 0.25, 0.7911], ["Se", "2e", 0.5644, 0.25, 0.388], ["Se", "2e", 0.5989, 0.25, 0.9255], ["Se", "2e", 0.7535, 0.25, 0.752], ["Se", "2e", 0.9726, 0.25, 0.0967]], "relaxed_in": "r²SCAN+rVV10", "before_relaxation": {"source": "a calculated one from the Alexandria database", "space_group": "P2_1/m", "cell": {"a": 12.401, "b": 4.133, "c": 12.46, "beta": 110.82}, "sites": [["Ca", "2e", 0.2101, 0.25, 0.0444], ["Bi", "2e", 0.3414, 0.25, 0.4385], ["Bi", "2e", 0.6047, 0.25, 0.1538], ["Bi", "2e", 0.9605, 0.25, 0.7225], ["Se", "2e", 0.1122, 0.25, 0.4524], ["Se", "2e", 0.2286, 0.25, 0.7992], ["Se", "2e", 0.5693, 0.25, 0.394], ["Se", "2e", 0.5956, 0.25, 0.9267], ["Se", "2e", 0.75, 0.25, 0.7556], ["Se", "2e", 0.9711, 0.25, 0.0895]]}}, "values": {"formation_energy_eV_per_atom": -0.709, "energy_above_hull_meV_per_atom": 87, "cohesive_energy_eV_per_atom": 3.32, "band_gap_eV": 0.0, "states_at_fermi_level_per_eV_per_atom": 0.38, "unenhanced_sommerfeld_coefficient_mJ_per_K2_per_mol_of_atoms": 0.9, "density_g_per_cm3": 6.68, "volume_Å3_per_atom": 28.36, "magnetic_order": "none", "formation_energy_with_spin_orbit_eV_per_atom": -0.63, "band_gap_with_spin_orbit_eV": 0.0, "states_at_fermi_level_with_spin_orbit_per_eV_per_atom": 0.38, "dimensions_of_bonding": 3, "is_polar": false, "nearest_neighbours_Å": {"Bi–Se": 2.76, "Ca–Se": 3.02}, "neighbours": {"Ca": "8 Se at 3.02 to 3.19 Å", "Bi1, Bi2 and Bi3": "6 Se at 2.76 to 3.07 Å [BiSe₆ octahedron, uneven bonds, angles 79 to 105°]", "Se1": "3 Bi (1 at 2.85 and 2 at 2.90 Å)", "Se2": "3 Bi (2 at 2.79 and 1 at 3.05 Å) and 1 Ca at 3.19 Å", "Se3": "4 Bi (2 at 2.84, 1 at 3.05 and 1 at 3.06 Å)", "Se4": "3 Bi (1 at 2.78 and 2 at 3.07 Å) and 2 Ca at 3.06 Å", "Se5": "3 Bi (1 at 2.76 and 2 at 3.03 Å) and 2 Ca at 3.13 Å", "Se6": "2 Bi at 2.94 Å and 3 Ca (2 at 3.02 and 1 at 3.14 Å)"}, "lowest_mixture_of_other_formulas": [{"formula": "Bi2Se3", "space_group": "R-3m", "share_of_atoms": 0.75, "formation_energy_eV_per_atom": -0.439, "structure_is_from": "the Materials Project"}, {"formula": "CaSe", "space_group": "Fm-3m", "share_of_atoms": 0.2, "formation_energy_eV_per_atom": -2.337, "structure_is_from": "the Materials Project"}, {"formula": "Se", "share_of_atoms": 0.05}], "energy_above_that_mixture_meV_per_atom": 87}, "notes_on_the_results": {"notes": ["Through its 8 Se, Ca shares faces with 2 Ca and 1 Bi, edges with 2 Ca and 6 Bi, and corners with 6 Bi. Through its 6 Se, Bi1 shares edges with 1 Ca and 6 Bi, and corners with 2 Ca and 3 Bi (Bi–Se–Bi 121 to 131°). Through its 6 Se, Bi2 shares edges with 3 Ca and 4 Bi, and corners with 2 Ca and 5 Bi (Bi–Se–Bi 121 to 133°). Through its 6 Se, Bi3 shares a face with 1 Ca, edges with 2 Ca and 4 Bi, and corners with 2 Ca and 2 Bi (Bi–Se–Bi 133°).", "No lower state came from starting with parallel or opposed spins."], "on_the_method": {"known_error": "On compounds with a large volume per atom in our tests, it missed measured formation enthalpies by 0.06 eV per atom and volumes by 1.7% on average. Its competing phases and elements may have used any of our builds. Put on one zero, their energies agreed within 0.13 meV per atom in nine of ten, but about one magnetic run in fifty ended in another state."}}, "run_times": {"relaxation_and_ground_state": ["The learned potential PET-MAD, first guess at the structure, which DFT may not use (20 atoms): 9 s on 4 vCPUs (AMD EPYC).", "r²SCAN+rVV10 single point, 11 runs: from 13 s (20 atoms, 56 k-points, light settings) to 59 s (40 atoms, 32 k-points, spin-polarised, light settings) on 16 vCPUs (Intel Xeon), summing to 5.0 min.", "r²SCAN+rVV10 relaxation (20 atoms, 81 k-points, 8 steps): 35 s on 16 vCPUs (Intel Xeon).", "r²SCAN+rVV10 single point with band energies (20 atoms, 90 k-points, bands at 148 k-points): 33 s on 16 vCPUs (AMD EPYC).", "r²SCAN+rVV10 single point with density of states (20 atoms, 48 k-points, 384-point k-mesh for the density of states): 24 s on 16 vCPUs (AMD EPYC).", "r²SCAN+rVV10+SOC single point with density of states (20 atoms, 48 k-points, 384-point k-mesh for the density of states): 75 s on 16 vCPUs (AMD EPYC).", "Together these used 2.1 vCPU-hours."]}}